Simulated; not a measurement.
{"molecule": "WF6(PMe3)", "what": "How hexafluoro(trimethylphosphine)tungsten ionises, takes up an electron and breaks into ions, in the gas", "formula": "C3H9F6PW", "ligands": {"PMe3": "trimethylphosphine"}, "about": "Each species is calculated as one molecule in vacuum, in its lowest form found. Molecules are chosen to fill series, and some have never been made.", "series": ["The ions of WF6L (L neutral), in the gas", "Ions by the loss of F from WF6L (L neutral), in the gas", "Ions by the loss of L from WF6L (L neutral), in the gas"], "method": {"program": "PySCF 2.15.1, with density fitting. Our own code converges most of its orbitals, by direct minimisation, moves the atoms, and does some of its sums in a faster order.", "structures": "Relaxed in ωB97X-D3(BJ) and def2-TZVP (def2-SVP on C and H past 12 atoms), with core potentials beyond Kr, and with diffuse s and p functions for an anion. Differences of its forces gave the harmonic vibrations. Hirshfeld's charges and spins rest on spherical, spin-restricted Hartree–Fock atoms in their ground configurations, with fractional fillings.", "search": "A neutral's shapes, conformers and spins were searched with the learned potential OrbMol-v2, and then with DFT. Each ion was relaxed in its likely spins, first in def2-SVP, from the neutral's structure, from forms that the potential proposed and, with up to 8 atoms, from stretched and bent ones. It's the lowest form that any start reached, even if its bonds changed. Other isomers weren't searched for, and may lie lower. For WF6(PMe3)⁻, a low form with other bonds that the search had passed over was then tried in ωB97M-V. Whatever its spin, such a further form is given only if, with the shared terms, it's over 0.05 eV below the first in ωB97M-V, and below it in another functional too.", "energies": "Differences of single points on those structures, with all electrons and scalar relativity (X2C), in x2c-TZVPPall with diffuse s, p and d functions (on H, x2c-TZVPall with a diffuse s). Each electronic state is the lowest found in ωB97X-D3(BJ), and the other methods start from it. Open shells are unrestricted, and so is a singlet where that was found to lower it. The main method is ωB97M-V, whose VV10 term is added after convergence, and B2GP-PLYP is a double hybrid. Each species has the spin that is lowest in ωB97M-V, unless all three other functionals put another lower. PBE0, and r²SCAN more so, tend to spread a hole or an extra electron too widely, which makes such ions too stable. An anion counts only if it holds its electron, in ωB97M-V and at its own structure, since the energy of one that doesn't depends on the basis.", "shared_terms": "Every method's value includes the same spin–orbit shift, from two-component X2C with Boettger's screening, in a split-valence basis, with 30% exact and 70% non-collinear Slater exchange, whose spin part is scaled where a transition metal's spin would otherwise change. In tests that scaling itself lowered a state by up to 0.14 eV (2% of an ionisation energy), and which states had it isn't recorded. The shift can also miss much of a degenerate level's lowering, which matters most in small radicals of heavy metals. Adiabatic values and thresholds are for 0 K, with the same unscaled zero-point energies. Vertical ones have none. An affinity is positive where the anion lies below the neutral.", "neutrals_whose_search_was_refined_in_PBE0-D3(BJ)_in_dft": ["WF6(PMe3)", "WF6", "PMe3"]}, "checks_against_measurements": ["On 24 measured vertical ionisation energies of transition metals' compounds (d⁰ and d¹⁰ halides and oxides, metallocenes and two carbonyls), ωB97M-V is off by a mean of 0.22 eV (2.3%), which passes the limit of 5% that was set beforehand, as do its trends. It had no case like this one, so this counts as unchecked.", "On 23 measured adiabatic ionisation energies of transition metals' compounds (small oxides, carbonyls, Cp compounds and three monofluorides), ωB97M-V is off by a mean of 0.22 eV (2.9%), which passes the limit of 5% that was set beforehand, as do its trends. It had no case like this one, so this counts as unchecked.", "On 36 measured adiabatic electron affinities of transition metals' compounds (mostly oxides and carbonyls, with only two halides), ωB97M-V is off by a mean of 0.20 eV (9.8%), which passes the limit of 12% that was set beforehand, as do its trends. It had no case like this one, so this counts as unchecked.", "On 14 measured vertical detachment energies (two thirds of them of metal halides' closed-shell anions), ωB97M-V is off by a mean of 0.13 eV (2.7%), but that is too few to judge. It gave no value for 1 more. Its mean signed error is -2.0%, and its largest is 0.22 eV. Its differences between related molecules are 17% off, and 5 of the 5 that are clearly not zero have the right sign. The other methods' mean errors are PBE0-D3(BJ) 11.1% on 14, r²SCAN-D4 15.0% on 14, B2GP-PLYP-D3(BJ) 5.4% on 14, CCSD(T) 1.2% on 14.", "On 16 measured thresholds of dissociative ionisation (of halomethanes, three hydrides and three carbonyls), ωB97M-V is off by a mean of 0.25 eV (2.1%), which passes the limit of 3% that was set beforehand, as do its trends. It had no case like this one, so this counts as unchecked.", "Vertical affinities and the other thresholds have no check of their own."], "check_of_the_search": "120 of these molecules, of up to 25 atoms, were drawn at random and calculated again from other starts, with twice the search. Of 63 main-group ones, 59 kept their ionisation energies and adiabatic affinity within 0.05 eV (about 0.5% of an ionisation energy), and in 1 a value changed by over 0.2 eV or only one search found the ion. Of 57 with a transition metal, 54 kept their ionisation energies and adiabatic affinity within 0.05 eV (about 0.5% of an ionisation energy), and in none a value changed by over 0.2 eV or only one search found the ion.", "check_in_a_second_code": "Psi4 1.11 repeated ωB97M-V's single points for 56 small molecules drawn at random, from its own first guess and with no search for the electronic state. Of 99 adiabatic ionisation energies and affinities, 88 agree within 0.02 eV (about 0.2% of an ionisation energy, or 1% of an affinity), and 9 differ by over 0.1 eV. In 8 of those Psi4's total energies are the higher, as they would be if it stopped in a higher state. The median difference is 0.3 meV. ", "ionisation": {"vertical_ionisation_energy": {"eV": {"ωB97M-V": 10.36, "PBE0-D3(BJ)": 10.14, "r²SCAN-D4": 9.89, "B2GP-PLYP-D3(BJ)": 10.3}, "agreement": "They agree on its sign, and span 0.47 eV (5% of ωB97M-V's).", "of_which_eV": {"spin–orbit": 0.0}}, "adiabatic_ionisation_energy": {"the_ion_is": "loosely held pieces", "eV": {"ωB97M-V": 7.22, "PBE0-D3(BJ)": 7.33, "r²SCAN-D4": 7.65, "B2GP-PLYP-D3(BJ)": 7.43}, "agreement": "They agree on its sign, and span 0.43 eV (6% of ωB97M-V's).", "of_which_eV": {"zero-point": -0.05, "spin–orbit": -0.1}}, "the_ion's_relaxation_from_the_neutral's_structure_in_ωB97M-V_eV": -3.0, "the_orbital_that_is_emptied_in_ωB97M-V": {"percent_on": {"P 3p": 39, "F 2p": 22, "W 5d": 12, "C 2p": 10, "H 1s": 7, "P 3s": 5}, "rms_radius_Å": 2.0, "without_that_electron_it_is_a": "doublet"}, "notes": ["WF6(PMe3)⁺ has 1 stretched or broken W–F bond (3.66 Å), 1 stretched or broken W–P bond (4.55 Å) and 1 new F–P contact at a bonding distance (1.55 Å). Without the long bonds, its pieces are WF5 (Hirshfeld charge +0.07) and C3H9FP (Hirshfeld charge +0.93).", "A spectrum is unlikely to show the adiabatic value, since that form is so unlike the neutral, and a barrier may lie between them."]}, "attachment": {"vertical_electron_affinity": {"eV": {"ωB97M-V": 1.58, "PBE0-D3(BJ)": 1.34, "r²SCAN-D4": 1.06, "B2GP-PLYP-D3(BJ)": 1.36}, "agreement": "They agree on its sign, and span 0.52 eV (33% of ωB97M-V's).", "of_which_eV": {"spin–orbit": 0.06}}, "adiabatic_electron_affinity": {"the_ion_is": "loosely held pieces", "eV": {"ωB97M-V": 2.87, "PBE0-D3(BJ)": 2.6, "r²SCAN-D4": 2.31, "B2GP-PLYP-D3(BJ)": 2.61}, "agreement": "They agree on its sign, and span 0.56 eV (20% of ωB97M-V's).", "of_which_eV": {"zero-point": 0.15, "spin–orbit": 0.15}}, "anion's_vertical_detachment_energy": {"the_ion_is": "loosely held pieces", "eV": {"ωB97M-V": 4.01, "PBE0-D3(BJ)": 3.76, "r²SCAN-D4": 3.26, "B2GP-PLYP-D3(BJ)": 3.73}, "agreement": "They agree on its sign, and span 0.75 eV (19% of ωB97M-V's).", "of_which_eV": {"spin–orbit": 0.14}}, "the_ion's_relaxation_from_the_neutral's_structure_in_ωB97M-V_eV": -1.05, "the_extra_electron's_orbital_in_the_relaxed_anion_in_ωB97M-V": {"percent_on": {"W 5d": 65, "F 2p": 28, "beyond the free atoms' filled and partly filled shells": 7}, "rms_radius_Å": 1.4, "without_that_electron_it_is_a": "singlet"}, "notes": ["WF6(PMe3)⁻ has 1 stretched or broken W–P bond (5.15 Å). Without the long bond, its pieces are WF6 (Hirshfeld charge -0.88) and C3H9P (Hirshfeld charge -0.12).", "A spectrum is unlikely to show the adiabatic value, since that form is so unlike the neutral, and a barrier may lie between them.", "In the search's def2-SVP, the lowest form with the neutral's bonds is a doublet 0.1 eV higher, which may not be a minimum."]}, "breaking": {"a_threshold_is": "The least energy that an electron has to bring, for two parts at rest in their lowest forms. An ion can appear later than that, since no barrier or rate of breaking is calculated, and attachment happens only at the molecule's resonances, which aren't calculated either. A negative threshold means that the step gives out energy. To break a bond into neutrals or an ion pair, an electron usually has to excite the molecule first, which can take several eV more than the energy given. Only the breaks that are listed were calculated, and another, such as one within a ligand or the loss of H2 or HX, may need less.", "breaks": [{"parts": [{"species": "WF5(PMe3)", "name": "pentafluoro(trimethylphosphine)tungsten", "spins": {"WF5(PMe3)": "doublet"}, "notes": ["Its ions weren't calculated here."]}, {"species": "F", "name": "fluorine atom", "spins": {"F": "doublet", "F⁺": "triplet", "F⁻": "singlet"}, "in_ωB97M-V_eV": {"adiabatic ionisation energy": 17.43, "adiabatic electron affinity": 3.34}}], "thresholds": [{"bond dissociation energy at 0 K": "WF6(PMe3) → WF5(PMe3) + F", "eV": {"ωB97M-V": 3.89, "PBE0-D3(BJ)": 3.91, "r²SCAN-D4": 4.36, "B2GP-PLYP-D3(BJ)": 3.96}, "agreement": "They agree on its sign, and span 0.47 eV (12% of ωB97M-V's).", "of_which_eV": {"zero-point": -0.12, "spin–orbit": -0.07}}, {"dissociative ionisation": "e⁻ + WF6(PMe3) → WF5(PMe3) + F⁺ + 2 e⁻", "eV": {"ωB97M-V": 21.32, "PBE0-D3(BJ)": 21.34, "r²SCAN-D4": 21.88, "B2GP-PLYP-D3(BJ)": 21.33}, "agreement": "They agree on its sign, and span 0.56 eV (3% of ωB97M-V's).", "of_which_eV": {"zero-point": -0.12, "spin–orbit": -0.06}, "dissociation_energy_of_WF6(PMe3)⁺_into_these_in_ωB97M-V_eV": 14.1}, {"dissociative attachment": "e⁻ + WF6(PMe3) → WF5(PMe3) + F⁻", "eV": {"ωB97M-V": 0.56, "PBE0-D3(BJ)": 0.69, "r²SCAN-D4": 1.07, "B2GP-PLYP-D3(BJ)": 0.6}, "agreement": "They agree on its sign, and span 0.51 eV (91% of ωB97M-V's).", "of_which_eV": {"zero-point": -0.12, "spin–orbit": -0.06}, "dissociation_energy_of_WF6(PMe3)⁻_into_these_in_ωB97M-V_eV": 3.42}]}, {"parts": [{"species": "WF6", "name": "tungsten hexafluoride", "spins": {"WF6": "singlet", "WF6⁺": "doublet", "WF6⁻": "doublet"}, "in_ωB97M-V_eV": {"adiabatic ionisation energy": 13.79, "adiabatic electron affinity": 3.2}}, {"species": "PMe3", "name": "trimethylphosphine", "spins": {"PMe3": "singlet", "PMe3⁺": "doublet"}, "in_ωB97M-V_eV": {"adiabatic ionisation energy": 7.79}, "notes": ["No form of PMe3⁻ was found that holds its electron and lies less than 1 eV above PMe3, in ωB97X-D3(BJ) and without zero-point energy."]}], "thresholds": [{"bond dissociation energy at 0 K": "WF6(PMe3) → WF6 + PMe3", "eV": {"ωB97M-V": 0.64, "PBE0-D3(BJ)": 0.69, "r²SCAN-D4": 0.67, "B2GP-PLYP-D3(BJ)": 0.71}, "agreement": "They agree on its sign, and span 0.07 eV (11% of ωB97M-V's).", "of_which_eV": {"zero-point": -0.08, "spin–orbit": -0.02}}, {"dissociative ionisation": "e⁻ + WF6(PMe3) → WF6⁺ + PMe3 + 2 e⁻", "eV": {"ωB97M-V": 14.42, "PBE0-D3(BJ)": 14.39, "r²SCAN-D4": 14.41, "B2GP-PLYP-D3(BJ)": 14.51}, "agreement": "They agree on its sign, and span 0.12 eV (1% of ωB97M-V's).", "of_which_eV": {"zero-point": -0.11, "spin–orbit": -0.06}, "dissociation_energy_of_WF6(PMe3)⁺_into_these_in_ωB97M-V_eV": 7.21}, {"dissociative ionisation": "e⁻ + WF6(PMe3) → WF6 + PMe3⁺ + 2 e⁻", "eV": {"ωB97M-V": 8.43, "PBE0-D3(BJ)": 8.27, "r²SCAN-D4": 8.18, "B2GP-PLYP-D3(BJ)": 8.39}, "agreement": "They agree on its sign, and span 0.25 eV (3% of ωB97M-V's).", "of_which_eV": {"zero-point": -0.1, "spin–orbit": -0.02}, "dissociation_energy_of_WF6(PMe3)⁺_into_these_in_ωB97M-V_eV": 1.21}, {"dissociative attachment": "e⁻ + WF6(PMe3) → WF6⁻ + PMe3", "eV": {"ωB97M-V": -2.56, "PBE0-D3(BJ)": -2.28, "r²SCAN-D4": -2.0, "B2GP-PLYP-D3(BJ)": -2.31}, "agreement": "They agree on its sign, and span 0.56 eV (22% of ωB97M-V's).", "of_which_eV": {"zero-point": -0.18, "spin–orbit": -0.15}, "dissociation_energy_of_WF6(PMe3)⁻_into_these_in_ωB97M-V_eV": 0.3}, {"ion pair": "e⁻ + WF6(PMe3) → WF6⁻ + PMe3⁺ + e⁻", "eV": {"ωB97M-V": 5.23, "PBE0-D3(BJ)": 5.29, "r²SCAN-D4": 5.51, "B2GP-PLYP-D3(BJ)": 5.37}, "agreement": "They agree on its sign, and span 0.28 eV (5% of ωB97M-V's).", "of_which_eV": {"zero-point": -0.2, "spin–orbit": -0.15}}]}], "notes": ["Some or all of the channels that give an ion of WF5(PMe3) are missing here, and they may need much less than those given."]}, "structures": [{"species": "WF6(PMe3)", "spin": "singlet", "in_ωB97X-D3(BJ)": {"parts": [{"part": "W", "count": 1, "Hirshfeld_charge_e": 0.82}, {"part": "F", "count": 3, "distances_Å": {"W–F": 1.886}, "Hirshfeld_charge_e": -0.2}, {"part": "F", "count": 2, "distances_Å": {"W–F": 1.867}, "Hirshfeld_charge_e": -0.21}, {"part": "F", "count": 1, "distances_Å": {"W–F": 1.896}, "Hirshfeld_charge_e": -0.21}, {"part": "PMe3", "count": 1, "distances_Å": {"W–P": 2.577}, "Hirshfeld_charge_e": 0.41}], "angles_degrees": {"F–W–F": [78, 79, 80, 91, 93, 126, 127, 129, 130, 148, 150], "F–W–P": [72, 74, 76, 138, 144]}, "zero_point_energy_eV": 3.572, "atoms_Å": "W 0.000 0.000 0.000; F 0.536 -1.533 0.958; F -1.246 0.029 1.412; F -1.606 0.193 -0.931; F -0.094 1.872 -0.153; F 0.214 -1.229 -1.388; F 1.762 0.381 -0.588; C 0.471 0.791 3.582; P 1.361 0.853 2.015; C 1.925 2.551 1.799; C 2.851 -0.140 2.245; H -0.413 1.440 3.523; H 1.121 1.117 4.408; H 0.130 -0.238 3.757; H 2.586 2.845 2.628; H 2.466 2.623 0.845; H 1.057 3.222 1.755; H 2.563 -1.178 2.457; H 3.440 -0.119 1.319; H 3.450 0.258 3.078"}}, {"species": "WF6(PMe3)⁺", "spin": "doublet", "⟨S²⟩_in_ωB97M-V": 0.75, "starts_relaxed": {"by the learned potential": 22, "by DFT": 4}, "in_ωB97X-D3(BJ)": {"parts": [{"part": "W", "count": 1, "Hirshfeld_charge_e": 0.96, "Hirshfeld_spin": 0.78}, {"part": "F", "count": 1, "distances_Å": {"W–F": 3.655}, "Hirshfeld_charge_e": -0.06, "Hirshfeld_spin": 0.0}, {"part": "F", "count": 1, "distances_Å": {"W–F": 1.926}, "Hirshfeld_charge_e": -0.24, "Hirshfeld_spin": 0.06}, {"part": "F", "count": 1, "distances_Å": {"W–F": 1.82}, "Hirshfeld_charge_e": -0.14, "Hirshfeld_spin": 0.02}, {"part": "F", "count": 1, "distances_Å": {"W–F": 1.806}, "Hirshfeld_charge_e": -0.12, "Hirshfeld_spin": 0.0}, {"part": "F", "count": 1, "distances_Å": {"W–F": 1.864}, "Hirshfeld_charge_e": -0.2, "Hirshfeld_spin": 0.08}, {"part": "F", "count": 1, "distances_Å": {"W–F": 1.848}, "Hirshfeld_charge_e": -0.17, "Hirshfeld_spin": 0.06}, {"part": "PMe3", "count": 1, "distances_Å": {"W–P": 4.546}, "Hirshfeld_charge_e": 0.99, "Hirshfeld_spin": 0.0}], "angles_degrees": {"F–W–F": [53, 60, 63, 85, 88, 90, 91, 92, 93, 111, 117, 124, 131, 143, 177], "F–W–P": [18, 37, 60, 76, 125, 140]}, "zero_point_energy_eV": 3.526, "atoms_Å": "W 0.000 0.000 0.000; F 0.660 -0.143 3.592; F -0.449 1.333 1.316; F -0.957 -1.204 0.973; F -0.495 1.117 -1.330; F 0.485 -1.336 -1.206; F 1.724 0.169 0.644; C -0.902 1.876 4.394; P 0.742 1.228 4.313; C 1.838 2.250 3.372; C 1.391 0.879 5.926; H -1.283 2.014 3.372; H -0.876 2.844 4.919; H -1.547 1.177 4.949; H 1.971 3.207 3.900; H 2.811 1.747 3.270; H 1.400 2.426 2.380; H 0.718 0.188 6.455; H 2.390 0.426 5.836; H 1.468 1.819 6.495"}}, {"species": "WF6(PMe3)⁻", "spin": "doublet", "⟨S²⟩_in_ωB97M-V": 0.75, "starts_relaxed": {"by the learned potential": 22, "by DFT": 3}, "in_ωB97X-D3(BJ)": {"parts": [{"part": "W", "count": 1, "Hirshfeld_charge_e": 0.7, "Hirshfeld_spin": 0.78}, {"part": "F", "count": 1, "distances_Å": {"W–F": 1.915}, "Hirshfeld_charge_e": -0.29, "Hirshfeld_spin": 0.06}, {"part": "F", "count": 2, "distances_Å": {"W–F": 1.895}, "Hirshfeld_charge_e": -0.27, "Hirshfeld_spin": 0.03}, {"part": "F", "count": 2, "distances_Å": {"W–F": 1.894}, "Hirshfeld_charge_e": -0.24, "Hirshfeld_spin": 0.02}, {"part": "F", "count": 1, "distances_Å": {"W–F": 1.925}, "Hirshfeld_charge_e": -0.27, "Hirshfeld_spin": 0.05}, {"part": "PMe3", "count": 1, "distances_Å": {"W–P": 5.151}, "Hirshfeld_charge_e": -0.12, "Hirshfeld_spin": 0.0}], "angles_degrees": {"F–W–F": [87, 88, 89, 91, 94, 178, 179, 180], "F–W–P": [53, 54, 56, 123, 125, 126]}, "zero_point_energy_eV": 3.418, "atoms_Å": "W 0.000 0.000 0.000; F -1.241 0.187 1.447; F 0.869 -1.385 0.958; F 1.212 1.200 0.824; F 1.248 -0.180 -1.454; F -0.829 1.422 -0.958; F -1.214 -1.163 -0.853; C 1.432 4.232 -0.945; P 2.583 3.809 -2.314; C 1.466 2.789 -3.360; C 3.562 2.478 -1.508; H 0.930 3.342 -0.537; H 0.670 4.937 -1.314; H 1.993 4.729 -0.138; H 0.974 1.993 -2.783; H 2.048 2.334 -4.177; H 0.698 3.437 -3.812; H 4.186 2.916 -0.713; H 4.232 2.019 -2.251; H 2.919 1.698 -1.075"}}], "run_times": ["ωB97X-D3(BJ) relaxations of a neutral species, with its vibrations, and its single points in four functionals and with spin–orbit coupling, and its ions at that structure, its Hartree–Fock orbitals and its dipole in small fields, in PySCF (20 atoms): 2,350 s on 16 vCPUs (Intel Xeon).", "search over the ions' shapes, conformers and spins, with the learned potential OrbMol-v2, 3 runs (7 to 20 atoms): 29 to 152 s each on 4 vCPUs (AMD EPYC).", "ωB97X-D3(BJ) relaxations of a cation, with its vibrations, and its single points in four functionals and with spin–orbit coupling, in PySCF (20 atoms): 2,511 s on 16 vCPUs (AMD EPYC).", "ωB97X-D3(BJ) relaxations of an anion, with its vibrations, and its single points in four functionals and with spin–orbit coupling, in PySCF (20 atoms): 2,344 s on 16 vCPUs (AMD EPYC).", "ωB97X-D3(BJ) relaxations of an anion, with a single point in ωB97M-V, in PySCF (20 atoms): 401 s on 8 vCPUs (AMD EPYC).", "search over shapes, conformers and spins, with the learned potential OrbMol-v2 (19 atoms): 62 s on 4 vCPUs (AMD EPYC).", "ωB97X-D3(BJ) relaxations of a neutral species, with its vibrations, and its single points in four functionals and with spin–orbit coupling, in PySCF (19 atoms): 1,496 s on 16 vCPUs (AMD EPYC).", "ωB97X-D3(BJ) relaxations of a neutral species, with its vibrations, and its single points in four functionals and with spin–orbit coupling, and its ions at that structure, its Hartree–Fock orbitals and its dipole in small fields, in PySCF, 2 runs (1 to 13 atoms): 14 to 248 s each on 4 vCPUs (AMD EPYC).", "ωB97X-D3(BJ) relaxations of a cation, with its vibrations, and its single points in four functionals and with spin–orbit coupling, in PySCF, 2 runs (1 to 13 atoms): 10 to 298 s each on 4 vCPUs (AMD EPYC).", "ωB97X-D3(BJ) relaxations of an anion, with its vibrations, and its single points in four functionals and with spin–orbit coupling, in PySCF (1 atoms): 13 s on 4 vCPUs (AMD EPYC).", "ωB97X-D3(BJ) relaxations of a neutral species, with its vibrations, and its single points in four functionals and with spin–orbit coupling, and its ions at that structure, its Hartree–Fock orbitals and its dipole in small fields, in PySCF (7 atoms): 1,383 s on 8 vCPUs (AMD EPYC).", "ωB97X-D3(BJ) relaxations of a cation, with its vibrations, and its single points in four functionals and with spin–orbit coupling, in PySCF (7 atoms): 880 s on 8 vCPUs (AMD EPYC).", "ωB97X-D3(BJ) relaxations of an anion, with its vibrations, and its single points in four functionals and with spin–orbit coupling, in PySCF (7 atoms): 1,202 s on 8 vCPUs (AMD EPYC).", "ωB97X-D3(BJ) relaxations of an anion, in PySCF (13 atoms): 48 s on 4 vCPUs (AMD EPYC)."]}